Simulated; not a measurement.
{"formula": "Mn(N2H5)2(SO4)2", "space_group": "P-1", "property": "magnetic ground state among collinear orders", "method": {"name": "r²SCAN+U+rVV10 (U = 1.7 eV on Mn)", "program": "dft", "known_error": "On oxides and halides with a U in our tests, it told rightly whether a magnet has a net moment or is an antiferromagnet in 158 of 184, missed measured ordered moments by 0.3 μB on average, and gave an order to 10 of 11 that really have none. Its competing phases and elements may have used one too. Put on one zero, their energies agreed within 0.13 meV per atom in nine of ten, but about one magnetic run in fifty ended in another state."}, "notes": ["The moments are spins alone, and a site's is that within a sphere whose radius is about 0.4 of its atom's shortest bond.", "In our tests on oxides of divalent Mn or Ni, the gap in r²SCAN with a U was mostly too narrow, by up to 1.8 eV."], "caution": "Some of these results are doubtful; see the notes after them.", "values": {"magnetic_order": "antiferromagnetic", "kind_of_order_is_decided_in_this_method": true, "net_moment_μB_per_formula_unit": 0.0, "site_moments_μB": {"Mn": [4.27, -4.27]}, "list_of_orders": [{"order": "the ground state's order (spins opposed in all of the Mn–Mn pairs at 5.41 Å, none at 5.77 Å and all at 7.33 Å)", "energy_meV_per_magnetic_atom": -2.2}, {"order": "spins opposed in all of the Mn–Mn pairs at 5.41 Å, all at 5.77 Å and all at 7.33 Å", "energy_meV_per_magnetic_atom": -2.2}, {"order": "spins opposed in all of the Mn–Mn pairs at 5.41 Å, none at 5.77 Å and none at 7.33 Å", "energy_meV_per_magnetic_atom": -2.1}, {"order": "spins opposed in all of the Mn–Mn pairs at 5.41 Å, all at 5.77 Å and none at 7.33 Å", "energy_meV_per_magnetic_atom": -2.1}, {"order": "parallel spins", "energy_meV_per_magnetic_atom": 0}]}, "structure": {"cell": {"a": 5.406, "b": 5.767, "c": 7.332, "alpha": 93.44, "beta": 104.29, "gamma": 99.07}, "sites": [["Mn", "1a", 0, 0, 0], ["N", "2i", 0.0697, 0.8211, 0.2674], ["N", "2i", 0.2666, 0.6756, 0.2872], ["H", "2i", 0.0951, 0.287, 0.7215], ["H", "2i", 0.1279, 0.9349, 0.3884], ["H", "2i", 0.2206, 0.5496, 0.1739], ["H", "2i", 0.2888, 0.5969, 0.4129], ["H", "2i", 0.4387, 0.7856, 0.2888], ["S", "2i", 0.3605, 0.7431, 0.7788], ["O", "2i", 0.1639, 0.7183, 0.8909], ["O", "2i", 0.3077, 0.5275, 0.6446], ["O", "2i", 0.3393, 0.9518, 0.6721], ["O", "2i", 0.3766, 0.2353, 0.0919]], "relaxed_in": "r²SCAN+U+rVV10 (U = 1.7 eV on Mn)", "starting_structure": "a measured one from the Crystallography Open Database"}, "ground_state": {"method": "r²SCAN+U+rVV10", "program": "dft", "energy_above_hull_meV_per_atom": 91}, "notes_on_the_results": {"notes": ["By their coarse meshes of k-points, the list's energies can be several meV off.", "Spins are opposed in all of the Mn–Mn pairs at 5.41 Å and in none at 5.77 Å. The spins form alternating (1 0 −1) layers, 4.8 Å apart.", "This is the lowest state found from eight collinear starts. The list's distances and energies, per Mn, are from rougher runs with fewer k-points, on the structure relaxed from parallel spins. With the full k-points, and relaxed only where that promised a gain, this state lies 2.2 meV per Mn below parallel spins. Relaxing this order promised next to no gain, so its structure is the one to which the parallel start relaxed. The list leaves out further states, from −0.1 up."]}}